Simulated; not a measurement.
{"title": "A matched pair for the selective deposition of Ru: Ru(EtCp)₂, with phenol as the inhibitor, on Ru(0001) and on SiOCH", "precursor": "Ru(EtCp)₂ [bis(ethylcyclopentadienyl)ruthenium]", "inhibitor": "phenol", "series": ["Selective deposition: Ru(EtCp)₂ [bis(ethylcyclopentadienyl)ruthenium], after each inhibitor, on two surfaces. The first is bare Ru(0001), and the second is methylated amorphous SiO₂ (a model of SiOCH), with 2.8 Si–CH₃ and 1.4 OH per nm²"], "method": "Plane-wave PAW DFT, on periodic slabs. Learned potentials quenched any glass and proposed the poses and paths, and r²SCAN+rVV10 refined the lowest, so it gives the structures, bond lengths and charges. The other functionals' energies are single points on those structures, with hybrids only where the slab has a gap. A lower pose or path may exist, and only a few sorts of first reaction were searched. On a layer those were up to three sorts at what is left of the surface, and one attack on the inhibitor.", "known_errors": "Such calculations failed our test of whether they predict a measured selectivity. A kinetic rule, which we fixed beforehand, turned their energies into a call of growth on one surface, on the other, or with no selectivity. It was right for 22 of 50 published cases (44%), where always saying “no selectivity” is right for 25. Of the 25 selective cases it got 6 and had 3 backwards, and it called 9 of the other 25 selective. Where all the functionals agreed it was right for 19 of 38. On 24 further cases it got 11, as does that same guess. This tests the slabs, the energies and that rule together, and says nothing of any one energy's accuracy. The simpler comparisons of rates that are given here weren't tested themselves, and neither they nor the methods' agreement should be read as a forecast of whether or where a film grows. Each surface is one small, ideal patch, which is taken to stay as it is. A rate is that of the most reactive site that was found, however scarce, so a face with few such sites can seem as reactive as one with many. Steps, grain boundaries, dirt, later reactions, the precursor's decomposition in the gas and the growth of nuclei are left out, so a ratio of first steps' rates isn't a film's selectivity. This method's transition states missed our check against measurements: r²SCAN+rVV10 put 18 of 19, mostly of small molecules on silicon and metals, lower against the gas than experiments do, and was off by 0.38 eV on average (76% of their mean size, or 3.7 decades in a rate at 250 °C), and rev-vdW-DF2 by 0.30 eV (59%). A second check judged r²SCAN+rVV10's mean errors by pass marks that we fixed beforehand. Its measurements are mostly of small molecules, and its desorptions mostly of weakly bound ones, near 200 K. The 55 free-energy barriers to desorption from metals were 22% off, mostly too high, which passes, but is no better than guessing one value for all (rev-vdW-DF2 was 30% off, mostly too low, and misses). Without Au and Ag r²SCAN+rVV10's error is 32%, which would miss. The 31 on bare oxides and graphite were 18% off, which passes (rev-vdW-DF2 was 29% off, and misses). The 20 prefactors of desorption were 1.5 decades off, mostly too high, which only just passes, but is no better than guessing one value for all. The 16 free-energy barriers to a first reaction on metals were 26% off, mostly too low, which misses (rev-vdW-DF2 was 26% off, mostly too low, and misses). The 14 free-energy barriers to a layer's decomposition on metals were 51% off, mostly too high, which misses, and is no better than guessing one value for all (rev-vdW-DF2 was 50% off, and misses). The worst was four times too high, in a perfect layer that left its fragments no free site, and 3 more layers gave no value. The 10 chances that a precursor reacts at a collision were 4.2 decades off, too high in 8, which misses, and is no better than guessing one value for all (rev-vdW-DF2 was 4.0 decades off, too high in 8, and misses). About half of those references are our estimates from the dose that saturates a face, whereas the calculation is for its best site. The 12 chances that H₂ or CH₄ reacts at a collision with a metal were 1.6 decades off, too high in 12, which passes (rev-vdW-DF2 was 1.0 decades off, too high in 10, and passes). The 43 full layers' densities were 27% off, which misses. On metals the outcome was right for 42 of 43 molecules that react on heating, and 18 of 27 that leave whole, which misses. Another 5 of its slowest cases hadn't ended. No rate was checked for a precursor of Mo, Ru or Hf, on a native oxide, or for any precursor on a layer. The SiOCH slab may not be in its lowest form. ", "definitions": "Energies are electronic ones, in eV, with no zero-point term. A binding energy, a top and a reaction energy count from the surface and the molecule apart, and are negative where they lie lower. A reaction's top is its highest saddle, or what stands in for one, and its products may lie higher still. Its barrier is that top above the whole molecule's bound state, as it's given. No barrier was searched between that state and the gas or a path's start, so the desorption barrier is taken as the binding's size. A reaction's values are those of the site where its path was followed, and its product may lie lower at another. A table of the fastest reaction's rates takes each method's own fastest at each temperature. But on a layer each reaction's way in from the gas was followed too, and gives the top where it's the harder step. A star marks what is bound to the surface, and ·H a molecule or ligand that has taken up a hydrogen.", "rates": {"about": "Rates are by transition-state theory, from each named method's energies on r²SCAN+rVV10's structures, with a value for each temperature. The spread is the range of the methods' logarithms. rev-vdW-DF2 and optB88-vdW are close kin, so their agreement shows little. Gases are ideal, with their translation, rigid rotation, symmetry number and spin. Calculated vibrations are r²SCAN+rVV10's harmonic ones, of the whole molecule and of the surface's light atoms that it engages. A small imaginary one counts as real, and any under 50 cm⁻¹ is raised to that. Estimated vibrations come from a rule of ours, which turns a gas's rigid motions into soft vibrations and is fitted to calculated ones, so their prefactors are only typical ones. On 919 calculated states, most of them outside that fit, it misses the free energy's thermal part by 12% on average (about 13-fold in a rate at 280 °C), and by far more with bulky ligands, so it's shifted to match a like calculated state where there is one. For a bulky precursor that is bonded or reacting on an insulator's layer, that shift instead comes from fits of ours to how tightly its structure is held, made on about 4,000 calculated states. With each face left out in turn, they miss those states' thermal part by 5% on average (about threefold in a rate at 250 °C). They're less sure in the most crowded states, and at a top that is no saddle. On a conductor's layer the same fits are used, and are less sure, since they were made on insulators. They're corrected there by half of their mean miss on the clean face, for that precursor or else for others. Every site is taken to cover 0.2 nm², to match the calculated one, to ignore its neighbours and to trap each molecule that strikes it while it's empty. Desorption follows from that by detailed balance. “At once” marks a constant over kT/h, about 10¹³ s⁻¹, where this theory fails and no spread is given. A reaction's rate is how fast an unreacted site is converted for good, if that were its only reaction. A product can fall back until its by-product leaves, or until a further step uses it up, which is assumed to take a second. Only the time that a site spends unreacted is counted, so a rate can exceed that step's. An H atom that splits off an arriving molecule on a metal is assumed not to return. The rate includes the wait for a molecule, so it can't exceed the collisions, and methods that all reach that limit may still differ on the barrier. Tunnelling, other conformers and a weakly bound molecule's free gliding are left out, so the spread isn't the whole error. These are single steps on an ideal face, and not rates of growth.", "celsius": [150, 250, 350], "pressures_Pa": {"precursor": 10, "inhibitor": 100}}, "surfaces": {"Ru(0001)": {"is": "bare Ru(0001)", "work_function_eV": {"r²SCAN+rVV10": 5.15}}, "SiOCH": {"is": "methylated amorphous SiO₂ (a model of SiOCH), with 2.8 Si–CH₃ and 1.4 OH per nm²", "note": "This is one patch of 1.5 nm² of one glass, whose sites differ from each other and from other patches'. It has strained small rings, and hollows about 5 Å deep. Its methyls are all on top, where a real low-k film also has them inside, and often pores.", "slab's_band_edges_from_the_vacuum_eV": {"r²SCAN+rVV10": {"highest_filled": -7.73, "lowest_empty": -1.43}, "HSE06-D3(BJ)": {"highest_filled": -8.57, "lowest_empty": -1.24}}}}, "precursor_on_the_clean_surfaces": {"Ru(0001)": {"cell": "1.01 nm², 64 atoms before the gas, 3×3 k-points and 510 eV", "doubts": ["Some of these results are doubtful; see the notes after them."], "whole_molecule": {"held_by": "3 bonds between its Ru and the face's Ru and 5 bonds between its C and the face's Ru", "shortest_distances_Å": {"its Ru to the face's Ru": 2.56, "its C to the face's Ru": 2.14}, "its_most_stretched_bond": "Ru–C, by 114%", "bader_charge_of_the_bound_molecule_e": -0.38, "binding_energy_eV": {"r²SCAN+rVV10": -3.15, "rev-vdW-DF2": -2.7, "optB88-vdW": -2.62, "spread": "0.53 eV (17%)"}, "vibrations": "calculated", "desorption": {"log10_prefactor_per_second_at_250_C": 18.1, "log10_rate_constant_per_second": {"r²SCAN+rVV10": [-20.3, -13.0, -8.0], "rev-vdW-DF2": [-15.0, -8.6, -4.3], "optB88-vdW": [-14.0, -7.9, -3.7], "spread": [6.3, 5.1, 4.3]}}}, "fastest_reaction_by_r²SCAN+rVV10_at_250_C": {"equation": "Ru(EtCp)₂ → C₁₄H₁₇Ru* + H*, by C–H scission", "doubts": ["Its top is the highest structure on the lowest way through all that DFT's search calculated, and may be no true saddle.", "Some of these results are doubtful; see the notes after them."], "sort": "scission of one of its C–H bonds", "lengths_at_its_top_Å": {"C–H, parting": 1.44}, "bader_charge_of_the_gas's_atoms_at_its_end_e": -0.59, "barrier_eV": {"r²SCAN+rVV10": 0.21, "rev-vdW-DF2": 0.18, "optB88-vdW": 0.22, "spread": "0.04 eV (19%)"}, "reaction_energy_eV": {"r²SCAN+rVV10": -3.94, "rev-vdW-DF2": -3.44, "optB88-vdW": -3.31, "spread": "0.63 eV (16%)"}, "vibrations": "calculated", "log10_prefactor_per_second_at_250_C": 13.0, "notes_on_the_results": {"doubts": ["An approximate top stands in for its transition state, so its rate is rough.", "On its path the molecule comes near its periodic image, so the values include that contact."]}}, "log10_rate_of_the_fastest_reaction_per_site_per_second": {"r²SCAN+rVV10": [4.2, 4.1, 4.1], "rev-vdW-DF2": [4.2, 4.1, 4.1], "optB88-vdW": [4.2, 4.1, 4.1], "spread": [0.0, 0.0, 0.0]}, "other_reactions": [{"equation": "Ru(EtCp)₂ → Ru(EtCp)* + EtCp*", "no_result": "DFT followed it, but its top, its product or its rate was unsound, so its values are left out. As calculated it wasn't clearly faster than those that are given, though it might be."}], "notes_on_the_results": {"doubts": ["The bound molecule comes within 2.3 Å of its periodic image, so its energy includes that contact.", "The bound molecule has a bond far longer than in the gas (Ru–C, by 114%), so it's only loosely called whole. Its binding, and the barriers that count from it, are those of a molecule that has already opened or partly come apart."]}}, "SiOCH": {"cell": "1.45 nm², 109 atoms before the gas, 1×1 k-points and 540 eV", "whole_molecule": {"held_by": "no bond or hydrogen bond, going by distances", "shortest_distances_Å": {"its C to the face's H": 2.1}, "bader_charge_of_the_bound_molecule_e": 0.03, "binding_energy_eV": {"r²SCAN+rVV10": -0.84, "rev-vdW-DF2": -0.77, "optB88-vdW": -1.1, "HSE06-D3(BJ)": -0.97, "ωB97M-V": -0.9, "spread": "0.33 eV (39%)"}, "vibrations": "calculated", "desorption": {"log10_prefactor_per_second_at_250_C": 17.3, "log10_rate_constant_per_second": {"r²SCAN+rVV10": [8.6, 10.3, 11.4], "rev-vdW-DF2": [9.3, 10.9, 11.9], "optB88-vdW": [5.5, 7.8, 9.3], "HSE06-D3(BJ)": [7.0, 9.0, 10.3], "ωB97M-V": [7.8, 9.6, 10.8], "spread": [3.8, 3.1, 2.6]}}}, "fastest_reaction_by_r²SCAN+rVV10_at_250_C": {"equation": "O–H* + Ru(EtCp)₂ → O–Ru(EtCp)* + EtCpH", "doubts": ["Some of these results are doubtful; see the notes after them."], "sort": "exchange of its EtCp with the face's O–H", "lengths_at_its_top_Å": {"O–H, parting": 1.24, "H–C, forming": 1.35, "Ru–O, forming": 2.17}, "barrier_eV": {"r²SCAN+rVV10": 2.02, "rev-vdW-DF2": 1.98, "optB88-vdW": 1.91, "HSE06-D3(BJ)": 2.21, "ωB97M-V": 2.35, "spread": "0.44 eV (22%)"}, "reaction_energy_with_the_by_product_in_the_gas_eV": {"r²SCAN+rVV10": 1.98, "rev-vdW-DF2": 1.89, "optB88-vdW": 1.57, "HSE06-D3(BJ)": 1.96, "ωB97M-V": 2.02, "spread": "0.45 eV (23%)"}, "desorption_barrier_of_the_by_product_eV": {"r²SCAN+rVV10": 1.73, "rev-vdW-DF2": 1.62, "optB88-vdW": 1.71, "HSE06-D3(BJ)": 1.57, "ωB97M-V": 1.57, "spread": "0.16 eV (9%)"}, "vibrations": "calculated", "log10_prefactor_per_second_at_250_C": 12.2, "notes_on_the_results": {"doubts": ["A stretch of its way has no located saddle, and a higher one may lie there."]}}, "log10_rate_of_the_fastest_reaction_per_site_per_second": {"r²SCAN+rVV10": [-18.6, -14.5, -11.5], "rev-vdW-DF2": [-17.8, -13.6, -10.9], "optB88-vdW": [-13.9, -10.6, -8.3], "HSE06-D3(BJ)": [-18.7, -14.3, -11.4], "ωB97M-V": [-19.5, -15.1, -12.5], "spread": [5.6, 4.5, 4.2]}}}, "inhibitor_on_the_clean_surfaces": {"Ru(0001)": {"cell": "1.01 nm², 64 atoms before the gas, 3×3 k-points and 540 eV", "whole_molecule": {"held_by": "4 bonds between its C and the face's Ru", "shortest_distances_Å": {"its C to the face's Ru": 2.16}, "its_most_stretched_bond": "C–C, by 4%", "bader_charge_of_the_bound_molecule_e": -0.35, "binding_energy_eV": {"r²SCAN+rVV10": -2.93, "rev-vdW-DF2": -2.48, "optB88-vdW": -2.23, "spread": "0.70 eV (24%)"}, "vibrations": "calculated", "desorption": {"log10_prefactor_per_second_at_250_C": 18.4, "log10_rate_constant_per_second": {"r²SCAN+rVV10": [-16.4, -9.8, -5.2], "rev-vdW-DF2": [-11.1, -5.5, -1.6], "optB88-vdW": [-8.1, -3.0, 0.4], "spread": [8.3, 6.8, 5.6]}}}, "fastest_reaction_by_r²SCAN+rVV10_at_250_C": {"equation": "phenol → OPh* + H*, by O–H scission", "doubts": ["Some of these results are doubtful; see the notes after them."], "sort": "scission of its O–H bond", "lengths_at_its_top_Å": {"O–H, parting": 1.3}, "bader_charge_of_the_gas's_atoms_at_its_end_e": -1.01, "barrier_eV": {"r²SCAN+rVV10": 0.41, "rev-vdW-DF2": 0.37, "optB88-vdW": 0.39, "spread": "0.04 eV (10%)"}, "top_eV": {"r²SCAN+rVV10": -2.51, "rev-vdW-DF2": -2.12, "optB88-vdW": -1.84, "spread": "0.67 eV (27%)"}, "vibrations": "calculated", "log10_prefactor_per_second_at_250_C": 12.8, "notes_on_the_results": {"doubts": ["Its reaction energy is that of a lower form of the product, to which no way was calculated."]}}, "log10_rate_of_the_fastest_reaction_per_site_per_second": {"r²SCAN+rVV10": [5.4, 5.4, 5.3], "rev-vdW-DF2": [5.4, 5.4, 5.3], "optB88-vdW": [5.4, 5.4, 5.3], "spread": [0.0, 0.0, 0.0]}, "other_reactions": [{"equation": "phenol → C₆H₅O* + H*, by C–H scission", "r²SCAN+rVV10": {"top_eV": -2.06}}]}, "SiOCH": {"cell": "1.45 nm², 109 atoms before the gas, 1×1 k-points and 540 eV", "whole_molecule": {"held_by": "1 hydrogen bond between its O and the face's H and 1 hydrogen bond between its H and the face's O", "shortest_distances_Å": {"its O to the face's H": 1.91, "its H to the face's O": 2.01}, "bader_charge_of_the_bound_molecule_e": 0.02, "binding_energy_eV": {"r²SCAN+rVV10": -0.84, "rev-vdW-DF2": -0.8, "optB88-vdW": -1.02, "HSE06-D3(BJ)": -0.93, "ωB97M-V": -0.89, "spread": "0.22 eV (26%)"}, "vibrations": "calculated", "desorption": {"log10_prefactor_per_second_at_250_C": 17.5, "log10_rate_constant_per_second": {"r²SCAN+rVV10": [8.8, 10.5, 11.6], "rev-vdW-DF2": [9.3, 10.9, 11.9], "optB88-vdW": [6.6, 8.7, 10.1], "HSE06-D3(BJ)": [7.7, 9.6, 10.8], "ωB97M-V": [8.2, 10.0, 11.2], "spread": [2.7, 2.2, 1.8]}}}, "fastest_reaction_by_r²SCAN+rVV10_at_250_C": {"equation": "phenol → OPh* + H*, by O–H scission, opening one of the face's Si–O bonds", "doubts": ["Some of these results are doubtful; see the notes after them."], "sort": "scission of its O–H bond", "lengths_at_its_top_Å": {"O–H, parting": 1.21, "O–Si, parting": 1.85, "H–O, forming": 1.21, "O–Si, forming": 1.83}, "bader_charge_of_the_gas's_atoms_at_its_end_e": -0.15, "barrier_eV": {"r²SCAN+rVV10": 1.17, "rev-vdW-DF2": 1.22, "optB88-vdW": 1.27, "HSE06-D3(BJ)": 1.19, "ωB97M-V": 1.24, "spread": "0.10 eV (9%)"}, "top_eV": {"r²SCAN+rVV10": 0.34, "rev-vdW-DF2": 0.42, "optB88-vdW": 0.25, "HSE06-D3(BJ)": 0.26, "ωB97M-V": 0.35, "spread": "0.17 eV (50%)"}, "vibrations": "calculated", "log10_prefactor_per_second_at_250_C": 12.5, "notes_on_the_results": {"doubts": ["By r²SCAN+rVV10 at 250 °C its product mostly falls back, so its rate rests on the assumed further step, and would be higher if that is quicker."]}}, "log10_rate_of_the_fastest_reaction_per_site_per_second": {"r²SCAN+rVV10": [-3.7, -5.0, -5.7], "rev-vdW-DF2": [-6.2, -7.1, -6.0], "optB88-vdW": [-3.6, -5.2, -4.4], "HSE06-D3(BJ)": [-2.9, -4.6, -5.6], "ωB97M-V": [-3.8, -4.5, -5.5], "spread": [3.3, 2.6, 1.6]}, "other_reactions": [{"equation": "OH* + phenol → OPh* + H₂O", "r²SCAN+rVV10": {"top_eV": 0.62, "reaction_energy_with_the_by_product_in_the_gas_eV": -0.26}}]}}, "inhibitor_layers": {"Ru(0001)": {"form": "a layer of C₆H₅O from phenol, held by C–Ru and O–Ru bonds (phenol → C₆H₅O* + ½ H₂)", "molecules_in_the_cell": 4, "molecules_per_nm2": 2.5, "height_Å": 2.6, "bonds_to_the_face": {"O–Ru": {"for_each_molecule": 1.0, "mean_Å": 2.12}, "C–Ru": {"for_each_molecule": 5.2, "mean_Å": 2.29}}, "share_of_the_face_hidden_from_above": 0.9, "widest_opening_from_above_Å": 1.5, "widest_opening_with_one_missing_Å": 4.9, "energy_of_adding_the_first_eV": {"r²SCAN+rVV10": -3.11, "rev-vdW-DF2": -2.7, "optB88-vdW": -2.52, "spread": "0.59 eV (19%)"}}, "SiOCH": {"form": "a layer of C₆H₅O and H from phenol, held by O–Si bonds, in which each molecule has opened one of the face's own bonds (phenol → C₆H₅O* + H*)", "doubts": ["Some of these results are doubtful; see the notes after them."], "molecules_in_the_cell": 5, "molecules_per_nm2": 3.4, "height_Å": 4.0, "bonds_to_the_face": {"O–Si": {"for_each_molecule": 1.0, "mean_Å": 1.64}}, "share_of_the_face_hidden_from_above": 0.9, "widest_opening_from_above_Å": 1.4, "widest_opening_with_one_missing_Å": 3.8, "face's_protons_left_in_the_cell": {"O–H": 7}, "energy_of_adding_the_first_eV": {"r²SCAN+rVV10": -1.46, "rev-vdW-DF2": -1.36, "optB88-vdW": -1.57, "HSE06-D3(BJ)": -1.5, "ωB97M-V": -1.49, "spread": "0.21 eV (14%)"}, "notes_on_the_results": {"doubts": ["By r²SCAN+rVV10 this form wouldn't be taken up in 100 s at 100 Pa and then stay for a second, between 100 and 300 °C, so the layer may not form.", "Its first molecule's energy is -1.46 eV in r²SCAN+rVV10, where the separate calculation of its reactions on the clean face gave -0.87, at another site or in another pose or cell.", "The layer with a hole lies 1.6 eV above the best packing of as many molecules, and one of its face's atoms is 5.0 Å from its place on the clean face. So the hole may be more reactive than a site that was never filled."]}}}, "precursor_on_a_full_layer": {"Ru(0001)": {"cell": "1.57 nm², with 148 atoms in the slab and its layer, 2×2 k-points and a cutoff of 540 eV", "not_searched": ["The clean face's reaction Ru(EtCp)₂ → Ru(EtCp)* + EtCp* wasn't searched here.", "The products of an attack at the O that anchors the inhibitor, with a ligand going to the face's Ru didn't keep their bonds as DFT relaxed them."], "whole_molecule": {"held_by": "no bond or hydrogen bond, going by distances", "shortest_distances_Å": {"its H to an inhibitor's O": 2.24}, "height_of_its_Ru_above_the_undisturbed_layer's_highest_heavy_atom_Å": 3.8, "bader_charge_of_the_bound_molecule_e": 0.0, "binding_energy_eV": {"r²SCAN+rVV10": -0.96, "rev-vdW-DF2": -0.83, "optB88-vdW": -1.11, "spread": "0.28 eV (29%)"}, "vibrations": "estimated", "desorption": {"log10_prefactor_per_second_at_250_C": 18.2, "log10_rate_constant_per_second": {"r²SCAN+rVV10": [8.2, 10.1, 11.4], "rev-vdW-DF2": [9.7, 11.3, 12.4], "optB88-vdW": [6.3, 8.6, 10.2], "spread": [3.4, 2.7, 2.2]}}}, "fastest_reaction_by_r²SCAN+rVV10_at_250_C": {"equation": "Ru(EtCp)₂ → C₁₄H₁₇Ru* + H*, by C–H scission", "doubts": ["Some of these results are doubtful; see the notes after them."], "sort": "scission of one of its C–H bonds", "lengths_at_its_top_Å": {"C–H, parting": 1.57}, "barrier_eV": {"r²SCAN+rVV10": 2.75, "rev-vdW-DF2": 2.63, "optB88-vdW": 2.44, "spread": "0.31 eV (11%)"}, "top_eV": {"r²SCAN+rVV10": 1.79, "rev-vdW-DF2": 1.8, "optB88-vdW": 1.33, "spread": "0.47 eV (26%)"}, "reaction_energy_eV": {"r²SCAN+rVV10": 0.94, "rev-vdW-DF2": 1.05, "optB88-vdW": 0.63, "spread": "0.42 eV (45%)"}, "vibrations": "estimated", "log10_prefactor_per_second_at_250_C": 12.4, "notes_on_the_results": {"doubts": ["By r²SCAN+rVV10 at 250 °C its H could return within a second, so its rate holds only if that H is carried off.", "The search moved inhibitors by up to 4.7 Å across the face, and the energies include that. No barrier to those moves was calculated, so the layer may block more than this shows."]}}, "log10_rate_of_the_fastest_reaction_per_site_per_second": {"r²SCAN+rVV10": [-21.8, -18.0, -15.4], "rev-vdW-DF2": [-22.0, -18.1, -15.5], "optB88-vdW": [-16.3, -13.6, -11.7], "spread": [5.7, 4.5, 3.8]}}, "SiOCH": "It wasn't calculated, since this layer isn't shown to stay at any of these temperatures, by any of the methods."}, "precursor_on_a_layer_with_one_molecule_missing": {"Ru(0001)": {"cell": "1.57 nm², with 136 atoms in the slab and its layer, 2×2 k-points and a cutoff of 540 eV", "not_searched": ["No further reaction was searched, since in the learned potential the precursor reacts freely with the face itself."], "whole_molecule": {"held_by": "no bond or hydrogen bond, going by distances", "shortest_distances_Å": {"its H to the face's Ru": 2.14}, "height_of_its_Ru_above_the_undisturbed_layer's_highest_heavy_atom_Å": 2.6, "bader_charge_of_the_bound_molecule_e": -0.03, "binding_energy_eV": {"r²SCAN+rVV10": -1.11, "rev-vdW-DF2": -0.88, "optB88-vdW": -1.14, "spread": "0.26 eV (23%)"}, "vibrations": "estimated", "desorption": {"log10_prefactor_per_second_at_250_C": 18.2, "log10_rate_constant_per_second": {"r²SCAN+rVV10": [6.4, 8.7, 10.2], "rev-vdW-DF2": [9.1, 10.9, 12.0], "optB88-vdW": [5.9, 8.3, 9.9], "spread": [3.2, 2.6, 2.1]}}}, "fastest_reaction_by_r²SCAN+rVV10_at_250_C": {"equation": "Ru(EtCp)₂ → C₁₄H₁₇Ru* + H*, by C–H scission", "doubts": ["Some of these results are doubtful; see the notes after them."], "sort": "scission of one of its C–H bonds", "lengths_at_its_top_Å": {"C–H, parting": 1.42}, "reaction_energy_eV": {"r²SCAN+rVV10": -1.77, "rev-vdW-DF2": -1.32, "optB88-vdW": -1.26, "spread": "0.51 eV (29%)"}, "vibrations": "estimated", "log10_prefactor_per_second_at_250_C": 13.0, "notes_on_the_results": {"doubts": ["Its saddle wasn't followed down to the reactants and the products."]}}}, "SiOCH": "It wasn't calculated, since this layer isn't shown to stay at any of these temperatures, by any of the methods."}, "comparison": {"about": "These are calculated steps on ideal slabs, and no forecast of whether or where a film grows, even where the methods agree. A rule that we built on such steps called 22 of 50 published cases of selective deposition rightly (44%), where always saying “no selectivity” gets 25. What follows comes from the same states as the rates above. The precursor's uptake is how often an empty site gains it for at least a second. Where the bound molecule stays that long, every collision is assumed to count, less any that a calculated saddle before that state turns back. Otherwise it's the collisions times the chance of its likeliest reaction that leaves its central atom there. It has a range where a product can fall back or carry that atom off, or where the whole molecule, if it ignored its neighbours, would fill most sites but leaves within a second, as the further step that uses that state up takes a second or no time. Where r²SCAN+rVV10 has a by-product leave within that second, its calculated exit is the further step, and gives no range. By our own criterion the inhibitor stays where a lone molecule takes the layer's form within 100 s at 100 Pa, and then can't return to the gas within a second. A form that loses an H to a metal, or an acidic one to a bare metallic nitride's N or a metal's adsorbed O (whose hop to the metal is assumed), stays instead unless it's over 0.2 eV uphill in free energy, with that H adsorbed or gone as H₂ at 0.1 Pa, and always where we lack the H's energy. The layer is then taken to be complete, unless heat removes one of its molecules, or takes one over the top of a scission on a metal (other than a β hydrogen's), within a second, which may only thin it, and the precursor then has no rate. Nor has it where a form that wouldn't last crosses such a top, or loses one of two fragments other than H, sooner than it returns to the gas. Otherwise, where no form stays the surface is taken to be clean, though a few molecules may still break there, and where only another form does, whose layer wasn't calculated, the precursor has no rate. A layer is full by our own cut-off on what a further molecule gains, and a missing molecule's site is as it was before the inhibitor came. Further bonds, cross-links and reactions of a molecule's leftover ligands are left out, and only a few sorts of loss were searched. A form that has given off a by-product is assumed not to return, though on a hydroxylated oxide it might, by taking a neighbouring OH's proton.", "the_inhibitor's_fate": {"Ru(0001)": {"note": "These leave out its decomposition, which has no calculated rate.", "r²SCAN+rVV10": ["stays unless it decomposes", "stays unless it decomposes", "stays unless it decomposes"], "rev-vdW-DF2": ["stays unless it decomposes", "stays unless it decomposes", "stays unless it decomposes"], "optB88-vdW": ["stays unless it decomposes", "stays unless it decomposes", "stays unless it decomposes"]}, "SiOCH": {"r²SCAN+rVV10": ["doesn't stay by the paths that were found", "doesn't stay by the paths that were found", "doesn't stay by the paths that were found"], "rev-vdW-DF2": ["doesn't stay by the paths that were found", "doesn't stay by the paths that were found", "doesn't stay by the paths that were found"], "optB88-vdW": ["doesn't stay by the paths that were found", "has no known fate (its layer's energies and a lone molecule's disagree)", "has no known fate (its layer's energies and a lone molecule's disagree)"], "HSE06-D3(BJ)": ["doesn't stay by the paths that were found", "doesn't stay by the paths that were found", "has no known fate (its layer's energies and a lone molecule's disagree)"], "ωB97M-V": ["doesn't stay by the paths that were found", "doesn't stay by the paths that were found", "doesn't stay by the paths that were found"]}}, "log10_of_the_precursor's_uptake_on_Ru(0001)_over_that_on_SiOCH": {"without the inhibitor": {"r²SCAN+rVV10": ["18.8 to 22.8", 18.6, 15.6], "rev-vdW-DF2": ["19.1 to 22.0", 17.8, 15.0], "optB88-vdW": ["14.4 to 18.1", 14.7, 12.4], "spread": [4.7, 3.9, 3.2]}}, "at_250_C": {"the inhibitor": "By r²SCAN+rVV10, on Ru(0001) the inhibitor stays unless it decomposes, and on SiOCH it doesn't stay by the paths that were found. On Ru(0001) no rate is given for the layer's loss by heat or H₂. By optB88-vdW, on SiOCH it has no known fate (its layer's energies and a lone molecule's disagree). The film's own surface is like Ru(0001), so in this model further doses of the inhibitor would fare on the film as they do there.", "without the inhibitor": "By r²SCAN+rVV10, on Ru(0001) the precursor binds by 3.2 eV and stays, and is assumed to be taken up at every collision, which is an upper limit, as any barrier on its way in is left out. On Ru(0001) its bound state already has a bond far longer than in the gas, and so is partly reacted. On SiOCH the precursor is taken up by reacting (O–H* + Ru(EtCp)₂ → O–Ru(EtCp)* + EtCpH), at under 10^-10 s⁻¹. On SiOCH part of that reaction's way has no calculated top, so the rate may be too high. Its calculated uptake is at least tenfold faster on Ru(0001) by all 3 methods."}}, "run_times": {"about": "Measured hours of all the calculations that this pair draws on, most of which other records share. A card is a GPU.", "programs": ["dft", "dft", "PET-MAD-S 1.6.0", "simple-dftd3 1.7"], "r²SCAN+rVV10": {"core_hours": 1524.02, "card_hours": 0.3}, "rev-vdW-DF2": {"core_hours": 163.13}, "optB88-vdW": {"core_hours": 164.64}, "HSE06-D3(BJ)": {"core_hours": 23.36, "card_hours": 0.03}, "ωB97M-V": {"core_hours": 61.11, "card_hours": 0.08}, "searches, and other runs": {"core_hours": 430.75, "card_hours": 0.22}}}